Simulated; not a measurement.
{"film": "amorphous In–Ga–Zn oxide (In:Ga:Zn = 2:1:3)", "defect": "an oxygen vacancy", "method": "Plane-wave PAW DFT in VASP 6.6.1, with the potentials In_d, Ga_d_GW, Zn, O and H, at 450 eV, in a periodic amorphous cell of about 72 metal atoms, made self-consistent at the one k-point (¼, ¼, ¼). Each run begins with a rough one in PBEsol, which in a charged cell gives a BRMIX warning, as it starts from neutral atoms. Every run is a single point at a structure that r²SCAN relaxed in our DFT code, in a cell that a learned potential had quenched. A defect's structure is a minimum from a search about one site. It needn't be the lowest there, nor its charge the stable one. The cell has one defect for about 100 O, and a uniform background cancels any charge. Its O are matched to the perfect film's by the least movement, which also names any vacant site, and a distance from the defect is from the nearest of that site and its H. r²SCAN and LAK are meta-GGAs, and HSE06 is a screened hybrid. A shift is a core electron's binding energy, as XPS sees it, less its element's mean in the perfect cell. An initial-state shift has no hole, and is that of the depth of r²SCAN's 1s level, for the metals too. A shift with the hole comes from the cost in total energy of taking an electron from one atom's O 1s, In 3d, Ga 2p or Zn 2p shell and out of the cell, while the valence electrons relax, without spin, and the atoms and the other core electrons are held. That cost less the 1s level's depth is set against its mean over eight O, or two atoms of that metal, drawn at random from the perfect cell, and the difference is added to the initial-state shift. A defect's cell is aligned with the perfect one on the levels of the half of the atoms that lie furthest from the defect. The atoms described are any hydroxyl's O, the nearest metal to any H on metal and, where electrons are trapped, the nearby metal or pair of metals whose spheres gain most s electrons in r²SCAN. Beside an H, those must also match the metals that hold the electrons in our DFT code. If that leaves no O or no metal, the most changed one is added, which is that within 4 Å whose 1s level the defect moves most, up or down. In, Ga and Zn count as bonded to O within 2.65, 2.35 and 2.5 Å, and to H within 2.45, 2.2 and 2.25, and H to O within 1.3.", "film's_making": "The film is modelled by 7 cubic, periodic and stoichiometric cells of 162 atoms, with no surface and no hydrogen of their own. A learned potential cooled each from a melt, at 10 K/ps from 1,900 to 700 K, at no pressure. 3 more of this film's cells were dropped for beginning to crystallise. r²SCAN relaxed the cells to zero pressure, though a cube keeps a shear stress of about 1 GPa, and aged them: it put a vacancy (neutral, and +2) or a proton at each O, or a hydride beside each metal atom, relaxed, undid that and relaxed again, and kept any form that was over 0.04 eV lower with no O–O or metal–metal bond. A wider search can still find lower ones. A sputtered or ALD film isn't made so, and its structure may differ.", "known_errors": "An initial-state shift can have the wrong sign beside a defect: in our first 450 or so defects, r²SCAN's hole added 0.4 to 1.0 eV at a hydroxyl, and took 0.3 to 1.0 eV from a metal with trapped electrons, 0.2 ± 0.1 from a hydride's metal and 0.1 ± 0.2 from an O beside a vacancy. Beside a charged defect that was alone, with no free carriers, the shifts would be roughly 0.2 eV higher for each positive charge and lower for each negative one, which can be 100% of them, and that isn't added. The few drawn atoms leave the zero of the shifts with a hole unsure by about 0.04 eV, or 8% of a shift of 0.5 eV. In five defects' cells, a cutoff of 600 eV or four k-points moved r²SCAN's shifts by at most 0.01 eV, or 2% of their mean size. Between gases, such shifts were within about 5% of those of PySCF with all electrons, though each metal had only two or three gases. No larger cell was tried, and no second code has repeated a film.", "lab_check": "Against hydroxyls' measured O 1s shifts in eight crystalline hydroxides and oxyhydroxides, r²SCAN's were 14% (0.16 eV) off on average, mostly too small, which passes our bar of 25%. LAK's and HSE06's were 12% off. In amorphous InGaZnO₄, ZnGa₂O₄ and ZnAl₂O₄, seven separations of O 1s from a metal's line, less the same in that metal's own oxide, were 92% (0.23 eV) off in r²SCAN, which misses that bar, though the sources themselves scatter by 0.1 to 0.3 eV. The shifts of metal–metal bonds in GaSe and InSe had the right sign and were 33% too small, but are too few for a test. No shift at a vacancy or a hydride was checked.", "series": "XPS shifts: oxygen vacancies in amorphous In–Ga–Zn oxide (In:Ga:Zn = 2:1:3)", "cell": {"name": "cell 2, site 126", "atoms_with_no_defect": "In24 Ga12 Zn36 O90", "side_Å": 12.63, "film's_density_g/cm³": 6.06}, "charge": "+2", "metals_about_the_vacant_site_in_the_perfect_film": "InGaZn2", "atoms_within_4_Å_of_the_defect_or_described_below,_by_their_numbers_in_this_cell,_xyz_in_Å": "the vacant site: 0.00 0.00 0.00; Zn 36: -1.62 0.20 1.34; Zn 38: 0.87 1.94 0.53; O 87: 0.51 1.58 -1.46; In 3: 1.48 -1.72 0.65; O 145: -0.20 1.36 2.05; Ga 26: 1.07 -0.17 -2.28; O 148: 2.13 -1.11 -1.12; O 85: -0.40 -2.62 0.21; O 100: -2.59 -0.54 -0.21; O 135: 2.53 0.87 0.93; O 127: 0.70 -1.49 2.51; In 8: -1.83 -1.95 -1.45; O 105: -0.21 -1.52 -2.64; Ga 31: -1.16 2.55 -2.01; Zn 64: 0.57 0.19 3.47; O 81: -2.34 -1.29 2.40; O 143: -2.84 1.76 1.42; Zn 55: -1.11 -2.81 2.09; O 114: -2.60 1.53 -2.31; O 133: -1.30 3.64 -0.55; Zn 71: 3.59 1.46 -0.63", "about_this_form": ["A wider search in r²SCAN has since found a lower form at this site and charge."], "atoms": [{"line": "O 1s of atom 87", "is": "the most changed O within 4 Å", "neighbours_(and_how_many_O_each_metal_has)": "Ga at 2.01 Å (4 O), Ga at 2.01 Å (4 O), Zn at 2.06 Å (4 O), Zn at 2.14 Å (4 O)", "from_the_defect_Å": 2.21, "in_the_perfect_film": "Ga at 1.93 Å (4 O), Zn at 1.97 Å (4 O), Ga at 2.01 Å (5 O), Zn at 2.19 Å (5 O)", "moved_from_there_Å": 0.32, "initial-state_shift_in_r²SCAN_eV": 1.27, "of_which_the_change_from_the_perfect_film_eV": 0.84, "shift_with_the_hole_eV": {"r²SCAN": 1.17, "LAK": 1.22, "HSE06": 1.23}}, {"line": "In 3d of atom 3", "is": "the most changed metal within 4 Å", "neighbours": "O at 1.99, 2.03, 2.10 and 2.13 Å; nearest metal Zn at 3.16 Å", "from_the_defect_Å": 2.36, "in_the_perfect_film": "O at 2.03, 2.05, 2.16, 2.18 and 2.19 Å; nearest metal Ga at 3.07 Å", "moved_from_there_Å": 0.17, "initial-state_shift_in_r²SCAN_eV": 0.07, "of_which_the_change_from_the_perfect_film_eV": 0.76, "shift_with_the_hole_eV": {"r²SCAN": 0.06, "LAK": 0.01, "HSE06": 0.08}}], "other_atoms_within_4_Å": {"columns": "the atom (and its neighbours), its distance from the defect in Å, its initial-state shift in r²SCAN, and the change in that from the perfect film, in eV", "rows": ["Zn 36 (4 O) 2.11 0.33 0.39", "Zn 38 (4 O, was 5 O) 2.19 0.73 0.65", "O 145 (InZn3) 2.47 0.55 0.56", "Ga 26 (4 O, was 5 O) 2.52 0.30 0.26", "O 148 (InGaZn) 2.65 -0.05 0.63", "O 85 (In2Zn2) 2.65 -0.21 0.27", "O 100 (In2Zn2) 2.66 0.12 0.33", "O 135 (GaZn2) 2.84 0.70 0.33", "O 127 (In2Zn2) 3.01 0.06 0.38", "In 8 (5 O) 3.05 -0.17 0.06", "O 105 (In2GaZn) 3.06 0.13 0.08", "Ga 31 (4 O) 3.44 0.16 0.26", "Zn 64 (4 O) 3.52 0.15 0.17", "O 81 (InZn3) 3.59 0.17 0.03", "O 143 (In2Zn2) 3.63 -0.25 -0.18", "Zn 55 (5 O) 3.68 -0.17 -0.02", "O 114 (In2Ga) 3.80 -0.27 0.01", "O 133 (Ga2Zn) 3.90 0.28 0.21", "Zn 71 (4 O) 3.93 0.39 0.12"]}, "initial-state_shifts_in_r²SCAN_of_the_cell's_89_O": {"mean_change_from_the_perfect_film_of_the_12_within_4_Å_eV": 0.29, "greatest_eV": {"here": 1.27, "at_the_same_sites_in_the_perfect_film": 0.79}, "number_over_+0.8_eV": {"here": 3, "at_the_same_sites_in_the_perfect_film": 0}}, "rough_addition_to_the_shifts_beside_the_defect_if_it_were_alone,_with_no_background_or_free_carriers,_as_a_point_charge_in_the_film's_calculated_static_permittivity_eV": 0.37, "mean_seconds_for_one_hole_on_16_vCPUs,_with_the_last_two_starting_from_r²SCAN's_orbitals": {"the start in PBEsol": 250, "r²SCAN": 414, "LAK": 507, "HSE06": 2542}, "run_times": ["r²SCAN ground state, with core levels and field gradients, in VASP, 2 runs (161 to 162 atoms): 579 to 1,687 s each on 16 vCPUs (Intel Xeon).", "single points with a core hole in r²SCAN, then LAK, then HSE06, in VASP, 2 runs (161 atoms): 3,653 to 3,777 s each on 16 vCPUs (AMD EPYC, Intel Xeon).", "LAK ground state, with core levels and field gradients, in VASP (161 atoms): 939 s on 16 vCPUs (AMD EPYC).", "HSE06 ground state, with core levels and field gradients, in VASP (161 atoms): 2,474 s on 16 vCPUs (Intel Xeon)."]}